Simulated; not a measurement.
{"formula": "Cs2TiTeS2", "space_group": "Cmcm", "property": "Bader charges", "method": {"name": "r²SCAN+rVV10, with Bader's analysis of the density", "program": "our DFT code", "known_error": "In our tests on over 100 crystals, our DFT code's and VASP's mean charges of an element differed by 0.01 e in the median, and by about 0.3 e at most, in perchlorates, where our DFT code's match a calculation with all the electrons."}, "notes": ["A Bader charge is not an oxidation state: in a salt it's usually smaller, and in an alloy it also counts how the atoms share the space.", "Our own script averages the atoms' charges, and gives any maximum of the density on a bond between two like atoms of a non-metal or metalloid to those atoms.", "The values leave out spin–orbit coupling.", "The remaining notes are on the crystal's structure and ground state.", "The gap in r²SCAN+rVV10 is typically 20 to 30% too narrow, by our tests."], "values": {"mean_charges_e": {"Cs": 0.78, "Ti": 1.76, "Te": -1.06, "S": -1.13}, "mean_basin_volumes_Å3": {"Cs": 37.3, "Ti": 10.2, "Te": 53.3, "S": 30.7}}, "structure": {"cell": {"a": 12.417, "b": 9.73, "c": 6.61}, "sites": [["Cs", "8g", 0.1665, 0.1804, 0.25], ["Ti", "4c", 0, 0.5656, 0.25], ["Te", "4c", 0, 0.8337, 0.25], ["S", "8e", 0.3708, 0, 0]], "relaxed_in": "r²SCAN+rVV10", "starting_structure": "a calculated one, made by putting other elements into a structure from the Materials Project or the Crystallography Open Database and relaxing it with the learned potential PET-OMat"}, "ground_state": {"method": "r²SCAN+rVV10", "program": "our DFT code", "energy_above_hull_meV_per_atom": 0, "magnetic_order": "none"}, "run_times": {"this_property": ["Our DFT code, r²SCAN+rVV10 single point with Bader charges (12 atoms, 90 k-points): 49 s on 4 vCPUs (Intel Xeon)."]}}